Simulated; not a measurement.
{"formula": "CaNb2O6", "space_group": "Pbcn", "property": "Seebeck coefficient against doping and temperature", "of": {"carriers": "electrons"}, "method": {"name": "Boltzmann equation at a constant relaxation time, on HSE06's bands with spin–orbit coupling, as our own script fitted them to its levels and r²SCAN's", "program": "The DFT code and BoltzTraP2 26.3.1"}, "notes": ["BoltzTraP2 interpolated the bands from 80 k-points that symmetry leaves distinct, and misses further points near the edges by about 3 meV.", "Each mass is that of one parabolic band with as many electrons and the same conductivity or Seebeck coefficient.", "While one sign of carrier conducts, the coefficient depends on how the relaxation time changes with energy, and not on its length. The second set of values has scattering in proportion to the density of states, which in doped crystals missed measurements by more, nearly always falling short, and sometimes had the wrong sign.", "Doping only moves the Fermi level in the static crystal's bands, which is crude at 10²¹ per cm³. Phonon drag and polarons are left out, and whether the crystal can be so doped or so heated isn't calculated.", "The remaining notes are on the crystal's structure and ground state.", "In a wide-gap oxide of Ti, V, Nb, Ta, Mo or W, the gap in r²SCAN is typically 0 to 15% below the measured edge of absorption, by our tests."], "caution": "Some of these results are doubtful; see the notes after them.", "values": {"net_doping_per_cm3": [1e+18, 1e+19, 1e+20, 1e+21], "seebeck_coefficient_microvolt_per_K": {"300 K": [-795, -597, -398, -201], "600 K": [-843, -645, -446, -246], "900 K": [-864, -666, -467, -267]}, "seebeck_coefficient_with_scattering_by_density_of_states_microvolt_per_K": {"300 K": [-771, -573, -376, -186], "600 K": [-836, -637, -439, -241], "900 K": [-858, -660, -461, -261]}, "seebeck_coefficient_by_axis_microvolt_per_K": {"a": {"300 K": [-748, -550, -353, -167], "600 K": [-825, -626, -428, -233], "900 K": [-869, -671, -473, -277]}, "b": {"300 K": [-768, -570, -372, -177], "600 K": [-857, -659, -461, -268], "900 K": [-912, -714, -515, -320]}, "c": {"300 K": [-800, -602, -403, -204], "600 K": [-842, -644, -445, -245], "900 K": [-859, -660, -462, -261]}}, "conductivity_over_relaxation_time_1e18_per_ohm_m_s": {"300 K": [0.0035, 0.035, 0.35, 3.4], "600 K": [0.0031, 0.031, 0.31, 3.0], "900 K": [0.0027, 0.027, 0.27, 2.6]}, "conductivity_over_relaxation_time_by_axis_1e18_per_ohm_m_s": {"a": {"300 K": [0.00043, 0.0043, 0.042, 0.36], "600 K": [0.00029, 0.0029, 0.029, 0.27], "900 K": [0.00024, 0.0024, 0.024, 0.23]}, "b": {"300 K": [0.00099, 0.0099, 0.099, 0.9], "600 K": [0.00081, 0.0081, 0.081, 0.79], "900 K": [0.00082, 0.0082, 0.082, 0.81]}, "c": {"300 K": [0.009, 0.09, 0.9, 9.1], "600 K": [0.0082, 0.082, 0.82, 8.1], "900 K": [0.007, 0.07, 0.7, 6.8]}}, "fermi_level_above_the_conduction_band_bottom_eV": {"300 K": [-0.18, -0.12, -0.06, 0.01], "600 K": [-0.4, -0.28, -0.16, -0.04], "900 K": [-0.64, -0.46, -0.29, -0.1]}, "conductivity_mass_in_electron_masses": {"300 K": [8.1, 8.1, 8.1, 8.2], "600 K": [9.1, 9.1, 9.1, 9.3], "900 K": [11, 11, 11, 11]}, "seebeck_mass_in_electron_masses": {"300 K": [10, 10, 10, 9.7], "600 K": [7.5, 7.5, 7.5, 7.1], "900 K": [5.9, 5.9, 5.9, 5.6]}, "highest_power_factor_over_relaxation_time_1e10_W_per_m_K2_s": {"300 K": 14, "600 K": 18, "900 K": 19}, "doping_at_that_power_factor_per_cm3": {"300 K": 1e+21, "600 K": 1e+21, "900 K": 1e+21}, "seebeck_coefficient_at_that_power_factor_microvolt_per_K": {"300 K": -201, "600 K": -246, "900 K": -267}, "gap_of_these_bands_eV": 5.33}, "structure": {"cell": {"a": 15.001, "b": 5.783, "c": 5.218}, "sites": [["Ca", "4c", 0, 0.2224, 0.25], ["Nb", "8d", 0.1651, 0.3137, 0.7008], ["O", "8d", 0.0883, 0.0985, 0.5953], ["O", "8d", 0.0997, 0.4305, 0.9913], ["O", "8d", 0.243, 0.3599, 0.3766]], "relaxed_in": "r²SCAN", "starting_structure": "a measured one from the Crystallography Open Database"}, "ground_state": {"method": "r²SCAN", "program": "dft", "energy_above_hull_meV_per_atom": 0, "magnetic_order": "none"}, "notes_on_the_results": {"notes": ["The electrons are so heavy that they may hop rather than move in bands, which the calculation assumes.", "The bands are r²SCAN's, corrected by a fit to HSE06's own levels at 36 k-points. Near the edges the fit misses a point that is left out of it by about 5 meV, on average.", "The bands have a gap of 5.33 eV, against a gap of 4.22 eV in r²SCAN with spin–orbit coupling.", "Within 0.3 eV of their bottom, the conduction bands have minima at Γ (one valley), at the zone-boundary point k = (0.5, 0, 0) (one valley, 0.02 eV higher), at the zone-boundary point k = (0.5, 0.5, 0) (one valley, shared by 2 bands, 0.06 eV higher) and at a point near k = (0, 0, 0.21) (2 valleys, 0.20 eV higher). Here k is in the reciprocal axes of the conventional cell. Near the valence band's top the fit misses one of HSE06's own levels by 28 meV. Valleys with a barrier of under 15 meV between them count as one.", "The values without an axis are for grains of all orientations side by side. It can conduct under 5% as well along a as it does at best, so the coefficient there is of little use.", "The highest power factor is sought among the dopings of 10¹⁷ to 10²¹ per cm³ that give the coefficient the carriers' own sign, and leave the Fermi level within 0.5 eV of the gap. At 300, 600 and 900 K it is still rising at one of those limits."], "on_the_method": {"known_error": "In our only tests with gaps over 1 eV in r²SCAN, on three oxides and TiCoSb, whose gaps reach 2.2 eV, it fell short of all 14 measured coefficients, typically by a third."}}, "run_times": {"this_property": ["r²SCAN+SOC single point with band energies, 5 runs (36 atoms, 24 k-points): from 24 s (bands at 6 k-points) to 83 s (bands at 43 k-points) on 16 vCPUs (AMD EPYC), summing to 4.3 min.", "Gaussian-process model of a hybrid's correction to the bands, 3 runs: 1 to 2 s each on 4 vCPUs (Intel Xeon), summing to 5 s.", "HSE06+SOC single point with band energies, 5 runs (36 atoms, 12 k-points, bands at 6 k-points, light settings): 2.2 to 3.8 min each on 32 vCPUs (AMD EPYC), summing to 16 min.", "BoltzTraP2, band interpolation and Boltzmann transport (36 atoms, 42 bands, 80 irreducible k-points): 6 s on 4 vCPUs (Intel Xeon).", "BoltzTraP2, band interpolation and search for valleys (36 atoms, 42 bands, 80 irreducible k-points): 2 s on 4 vCPUs (Intel Xeon).", "Together these used 9.5 vCPU-hours."]}}